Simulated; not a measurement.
{"material": "amorphous Ge₁₆Se₈₄", "family": "infrared chalcogenide glasses", "design": {"base": "Se", "second": "Ge", "second_percent": 16, "third": null, "third_percent": 0, "fourth": null, "fourth_percent": 0}, "nominal_atomic_percent": {"Ge": 16.0, "Se": 84.0}, "method": "One cell of this glass, which learned potentials quenched from the melt and DFT then relaxed. One cell's values scatter about the glass's. The melts were cooled under a load, which was chosen to bring six trial glasses near their measured densities. So fast a quench leaves more disorder than a real glass has, and the composition may really crystallise or unmix. VASP then calculated the cells in r²SCAN+rVV10 at one k-point, without spin. A cell counts as relaxed if no force is over 0.15 eV/Å. A learned potential proposes how the ions follow a strain or a field, and directions in which it slides are pinned. That can leave one cell's modulus a fifth too high. The moduli are Voigt's averages, an upper bound. Neighbours are counted within 0.4 Å of the sum of their covalent radii but not across four-membered rings, and their means are over the atoms. The mean bond length averages each kind of bond's median. The formation energy is from the elements' crystals and molecules, whose runs had their own cutoff and k-meshes, with no correction. The electrons' responses are plain r²SCAN's. The spectrum is of independent electrons on a finer mesh, with the empty bands raised by HSE06's shift. Tauc's line is fitted where α is 100,000 to 400,000 per cm. The index is at 1550 nm, from that spectrum alone. The index leaves out the defects' absorption, below the Tauc gap or under 0.25 eV in r²SCAN. A nearly gapless cell's index can be a fifth from the others'.", "check_against_measurements": {"summary": "Against measurements on chalcogenide films and glasses, this method's mean error, and its root-mean-square error in a change, were: density 3% low and 4% (32 cases, and 1 with no value); Young's modulus 14% low and 20% (32 cases); index 7% high and 11% (18 cases); dielectric constant κ 4% high and 24% (8 cases, and 2 with no value); Tauc gap 22% low and 29% (27 cases). Over amorphous materials of all sorts, they were 1% high and 2% for 50 bond lengths, and 1% high and 13% for 53 coordination numbers. Between like materials the Tauc gap did no better than predicting no change. There were too few cases to judge dielectric constant κ. No formation energy or thermal conductivity was compared.", "properties": {"density": {"bar": "met", "least_change_taken_as_resolved": "10%"}, "Young's modulus": {"bar": "missed, with an error in a change of 20%, against a bar of 13% and 44% for predicting no change", "least_change_taken_as_resolved": "22%"}, "refractive index": {"bar": "missed, with an error in a change of 11%, against a bar of 3.5% and 22% for predicting no change", "least_change_taken_as_resolved": "13%"}, "mean bond length": {"bar": "missed, with an error in a change of 2.7% among films, against a bar of 2% and 22% for predicting no change", "least_change_taken_as_resolved": "4%"}, "mean coordination number": {"bar": "missed, with an error in a change of 13% (15% among films), against a bar of 10% and 69% for predicting no change", "least_change_taken_as_resolved": "17%"}}, "failed": {"Tauc gap, between like materials": "an error in a change of 29%, against a bar of 9% and 24% for predicting no change"}}, "atoms_in_the_cell": {"Ge": 16, "Se": 84}, "density_g_per_cm3": 4.082, "youngs_modulus_gpa": 11.657, "mean_coordination": 2.32, "mean_bond_length_angstrom": 2.374, "formation_energy_ev_per_atom": -0.049, "static_dielectric_constant": 7.946, "refractive_index": 2.488, "tauc_gap_ev": 1.587, "bulk_modulus_gpa": 9.867, "shear_modulus_gpa": 4.473, "electronic_dielectric_constant": 6.175, "hse06_gap_between_levels_at_gamma_ev": 1.925, "failures": [], "structure_from_the_learned_potential": {"cubic_cell_side_angstrom": 14.543, "positions_angstrom": {"Ge": [[3.07, 6.366, 10.78], [1.94, 11.101, 0.154], [8.343, 2.474, 13.222], [3.802, 10.728, 6.532], [10.413, 13.75, 4.223], [11.981, 2.364, 5.917], [3.224, 10.632, 3.331], [4.243, 5.017, 4.019], [6.006, 2.822, 5.918], [7.232, 2.007, 10.53], [7.138, 0.306, 8.014], [12.725, 4.788, 3.495], [10.327, 10.149, 4.626], [5.316, 11.913, 9.316], [2.463, 7.528, 13.958], [13.31, 1.206, 9.04]], "Se": [[6.954, 10.727, 0.308], [13.531, 11.433, 4.817], [4.782, 9.755, 8.445], [3.374, 4.449, 9.426], [4.174, 2.092, 0.662], [1.617, 9.764, 6.264], [3.311, 13.164, 8.918], [12.761, 8.432, 11.819], [0.075, 14.161, 11.813], [7.289, 12.485, 8.115], [1.746, 3.09, 10.465], [12.386, 6.239, 1.627], [5.181, 10.515, 4.626], [5.192, 7.22, 11.386], [6.069, 3.55, 3.685], [11.736, 3.494, 13.991], [5.684, 11.558, 11.614], [14.439, 6.155, 4.458], [4.685, 14.257, 0.717], [14.095, 2.01, 4.836], [2.514, 3.672, 4.989], [3.401, 10.919, 11.66], [9.081, 10.377, 13.805], [8.814, 12.027, 4.624], [4.703, 8.227, 13.485], [10.214, 10.79, 10.16], [10.506, 7.612, 2.076], [3.759, 5.239, 1.712], [11.933, 10.642, 6.332], [6.074, 13.936, 2.494], [7.113, 0.609, 12.447], [2.404, 12.6, 12.915], [9.623, 12.535, 13.229], [5.218, 5.866, 7.254], [5.002, 6.964, 5.195], [11.396, 9.766, 2.518], [12.094, 3.052, 8.19], [2.234, 12.784, 3.47], [0.662, 12.325, 1.746], [9.604, 0.783, 2.616], [8.959, 1.441, 9.012], [7.626, 4.08, 11.581], [2.191, 1.815, 14.073], [11.952, 9.625, 13.816], [8.724, 8.951, 10.493], [3.84, 13.106, 6.641], [9.052, 8.183, 5.054], [6.372, 7.505, 2.042], [13.564, 1.698, 11.34], [7.119, 6.664, 14.527], [12.185, 13.561, 9.08], [12.812, 12.632, 11.748], [8.932, 5.291, 0.517], [0.773, 0.979, 7.8], [3.977, 10.368, 1.126], [1.881, 5.644, 12.692], [8.219, 13.928, 1.39], [12.392, 12.872, 3.239], [10.717, 0.376, 6.253], [13.469, 2.687, 2.653], [0.825, 9.22, 13.785], [7.894, 3.199, 0.866], [11.217, 6.71, 11.805], [13.422, 6.961, 7.703], [1.812, 8.081, 9.708], [14.406, 6.701, 9.754], [10.574, 1.736, 12.925], [7.745, 8.844, 6.878], [1.798, 8.892, 4.066], [7.107, 4.471, 7.284], [12.643, 4.821, 12.318], [14.538, 13.593, 6.493], [8.939, 7.66, 8.598], [1.999, 6.813, 1.62], [7.049, 0.737, 5.708], [2.79, 1.447, 11.796], [0.398, 5.441, 6.591], [3.739, 2.466, 6.628], [14.078, 12.337, 8.388], [13.098, 11.635, 14.01], [7.517, 9.561, 2.258], [5.359, 1.346, 9.231], [10.869, 4.203, 4.877], [8.917, 12.559, 10.94]]}}, "structure_relaxed_by_dft": {"cubic_cell_side_angstrom": 14.692, "positions_angstrom": {"Ge": [[3.094, 6.453, 10.95], [1.996, 11.205, 0.13], [8.395, 2.478, 13.398], [3.832, 10.856, 6.565], [10.554, 13.884, 4.248], [12.09, 2.339, 5.991], [3.254, 10.687, 3.339], [4.265, 5.057, 4.053], [6.022, 2.84, 5.971], [7.301, 1.989, 10.662], [7.196, 0.315, 8.083], [12.8, 4.845, 3.6], [10.449, 10.25, 4.62], [5.374, 12.052, 9.384], [2.536, 7.652, 14.125], [13.459, 1.236, 9.183]], "Se": [[7.031, 10.832, 0.287], [13.657, 11.593, 4.924], [4.827, 9.895, 8.491], [3.382, 4.553, 9.55], [4.326, 2.036, 0.618], [1.662, 9.854, 6.284], [3.336, 13.274, 9.014], [12.926, 8.435, 11.995], [0.051, 14.328, 11.948], [7.329, 12.635, 8.158], [1.824, 3.127, 10.626], [12.434, 6.272, 1.7], [5.216, 10.659, 4.656], [5.222, 7.309, 11.529], [6.104, 3.592, 3.737], [11.79, 3.498, 14.195], [5.743, 11.624, 11.683], [14.512, 6.226, 4.545], [4.811, 14.34, 0.742], [14.205, 2.046, 4.887], [2.553, 3.686, 5.008], [3.421, 11.072, 11.678], [9.104, 10.405, 13.877], [8.958, 12.148, 4.582], [4.738, 8.417, 13.59], [10.324, 10.969, 10.158], [10.597, 7.713, 2.074], [3.749, 5.279, 1.745], [11.997, 10.799, 6.37], [6.234, 14.094, 2.505], [7.178, 0.599, 12.595], [2.488, 12.714, 13.037], [9.78, 12.546, 13.321], [5.274, 5.933, 7.31], [5.01, 7.005, 5.235], [11.537, 9.849, 2.526], [12.241, 3.052, 8.263], [2.201, 12.81, 3.468], [0.639, 12.325, 1.735], [9.737, 0.789, 2.657], [9.024, 1.424, 9.121], [7.716, 4.068, 11.729], [2.352, 1.813, 14.161], [12.087, 9.746, 13.915], [8.849, 9.115, 10.517], [3.803, 13.237, 6.719], [9.072, 8.335, 5.039], [6.485, 7.595, 2.047], [13.716, 1.724, 11.511], [7.139, 6.744, 14.666], [12.297, 13.774, 9.236], [12.874, 12.856, 11.931], [9.015, 5.379, 0.361], [0.806, 0.952, 7.996], [4.031, 10.478, 1.117], [1.958, 5.731, 12.895], [8.368, 14.122, 1.363], [12.525, 12.966, 3.281], [10.832, 0.332, 6.31], [13.572, 2.755, 2.728], [0.866, 9.327, 13.931], [8.047, 3.293, 0.894], [11.28, 6.818, 11.987], [13.599, 6.946, 7.842], [1.806, 8.147, 9.882], [14.562, 6.718, 9.907], [10.641, 1.751, 13.108], [7.793, 8.99, 6.884], [1.907, 8.898, 4.117], [7.129, 4.505, 7.318], [12.639, 4.868, 12.501], [14.686, 13.752, 6.673], [9.066, 7.866, 8.596], [2.047, 6.921, 1.648], [7.12, 0.764, 5.774], [2.943, 1.478, 11.867], [0.417, 5.483, 6.656], [3.759, 2.558, 6.721], [14.157, 12.481, 8.532], [13.25, 11.74, 14.152], [7.606, 9.689, 2.253], [5.43, 1.344, 9.323], [10.971, 4.212, 4.998], [9.018, 12.674, 11.068]]}}, "run_times": ["melt and quench on a learned NEP in LAMMPS, and an anneal on PET-MAD-S 1.6, 6 runs (100 atoms): 1,034 to 1,225 s each on 4 vCPUs (AMD EPYC).", "r²SCAN+rVV10 relaxation in VASP, 6 runs (100 atoms): 461 to 2,660 s each on 16 vCPUs (AMD EPYC, Intel Xeon).", "r²SCAN response to a field in VASP, 4 runs (100 atoms): 1,039 to 2,802 s each on 16 vCPUs (AMD EPYC, Intel Xeon).", "r²SCAN+rVV10 force constants in VASP, 4 runs (100 atoms): 502 to 746 s each on 16 vCPUs (AMD EPYC, Intel Xeon).", "r²SCAN+rVV10 elastic constants in VASP, 6 runs (100 atoms): 768 to 1,265 s each on 16 vCPUs (AMD EPYC, Intel Xeon).", "HSE06 levels in VASP, 4 runs (100 atoms): 193 to 287 s each on 16 vCPUs (AMD EPYC, Intel Xeon).", "r²SCAN optical spectrum in VASP, 4 runs (100 atoms): 425 to 730 s each on 16 vCPUs (AMD EPYC, Intel Xeon)."]}